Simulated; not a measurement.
{"material": "amorphous Hf₆₃Ti₂₇Ta₁₀ oxide", "nominal_atomic_percent": {"Hf": 20.66, "O": 67.21, "Ta": 3.28, "Ti": 8.85}, "how_its_cells_were_made": "The learned potential PET-MAD-S 1.6 cooled 6 melts of about 100 atoms (starting temperature 3900 to 4400 K) at 85 to 97 K/ps, with its pressure corrected to DFT's, to 45% of their starting temperature, and then to 300 K in a few ps. VASP, in r²SCAN+rVV10 without spin, then relaxed each glass's atoms and volume at 0 K. Springs kept the hot anions from pairing. So fast a quench leaves more disorder than a real glass has, and the composition may really crystallise or unmix.", "cells": 6, "density": {"method": "The volume that VASP's r²SCAN+rVV10 gave after the learned potential's quench.", "known_error": "It was 4% from the measured density (root mean square) in 45 oxide glasses and dense films.", "g_per_cm3": 7.95}, "thermal_conductivity": {"method": "Calculated by the harmonic theory of Allen and Feldman, in r²SCAN+rVV10 without spin, by our plane-wave PAW DFT code. That relaxed each cell's atoms again at its volume, to 0.003 eV/Å, and found its force constants by perturbation theory, at 500 eV and Γ. They were interpolated to 4×4×4 wavevectors, with the long-ranged forces of the Born charges. A mode's diffusivity sums its couplings to the others by the heat flux, and we gave that sum's delta function a Gaussian's standard deviation of 1.1 to 1.2 meV, which is four spacings of the lower half of the modes. The modes have Bose–Einstein statistics, and the structure is frozen at every temperature. Anharmonicity, the long free paths of sound waves, any electrons' heat and a film's interfaces are left out.", "known_error": "It usually reads low, and it failed its check on films. For about 55 bulk oxide glasses at room temperature, it gave a median 0.8 of the measured value, and 0.65 to 1.1 for eight in ten. About a quarter of those were measured as diffusivities, which we multiplied by our own heat capacities. For 19 oxide and nitride films the median was 0.8 too, but that range was 0.5 to 1.6, and it predicted the changes between one laboratory's films no better than assuming none. In–Zn and In–Ga–Zn oxides read 0.45 to 0.75, and no oxide of Hf or Zr could be checked. Other temperatures are nearly unchecked, and the cold values can be much lower still, as Si₃N₄'s was at 100 K.", "numerical_tests": "In tests on three to fourteen oxide cells each, other k-points, a higher cutoff or HSE06 moved the value at 300 K by under 2%. Twice the atoms moved Al₂O₃'s by 2%, and SiO₂'s by −1 ± 8%. VASP's force constants, with our own sum, agreed within 3% in two cells.", "cautions": ["Some of these results are doubtful; see the notes after them."], "at_300_k_w_per_m_k": 0.85, "its_standard_error_over_the_cells": 0.02, "by_cell_at_300_k_w_per_m_k": {"1": 0.87, "2": 0.779, "3": 0.854, "4": 0.877, "5": 0.882, "6": 0.839}, "thermal_diffusivity_at_300_k_mm2_per_s": 0.333, "by_temperature_w_per_m_k": {"100 K": 0.392, "150 K": 0.557, "200 K": 0.685, "250 K": 0.781, "300 K": 0.85, "400 K": 0.939, "500 K": 0.989, "600 K": 1.02}, "notes_on_the_results": {"cautions": ["In cell 5, some interpolated modes away from Γ are imaginary, and are left out."]}}, "minimum_thermal_conductivity": {"method": "Cahill and Pohl's formula, for comparison, with the speeds of sound from Voigt's averages of VASP's r²SCAN+rVV10 elastic constants. For those a learned potential proposed how the ions follow a strain.", "known_error": "For about 75 oxides and nitrides, the value at 300 K was a median 1.0 times the measured one, and 0.7 to 1.6 for eight in ten. Such cells' Young's moduli average about a fifth under the measured ones, so the speeds are probably a tenth low.", "longitudinal_and_transverse_speeds_km_per_s": [4.99, 2.58], "at_300_k_w_per_m_k": 0.96, "at_high_temperature_w_per_m_k": 1.1}, "thermodynamics": {"method": "Our harmonic sums over the same r²SCAN+rVV10 modes of our DFT code, at constant volume.", "known_error": "They weren't checked against measurements. They leave out anharmonicity, expansion, the glass transition and the configurational entropy.", "heat_capacity_j_per_g_k": {"100 K": 0.13, "150 K": 0.197, "200 K": 0.251, "250 K": 0.291, "300 K": 0.321, "400 K": 0.36, "500 K": 0.382, "600 K": 0.396}, "vibrational_entropy_at_300_k_j_per_k_and_mole_of_atoms": 19.3, "zero_point_energy_mev_per_atom": 70.4}, "vibrations": {"method": "Our sums over the same harmonic r²SCAN+rVV10 modes and Allen–Feldman diffusivities of our DFT code, with the cells pooled. A participation ratio is 1 where all atoms share a mode's energy equally.", "known_error": "They weren't checked against measurements. In four cells of various glasses, VASP's wavenumbers agreed within about 5 cm⁻¹ (root mean square). So small a cell describes the lowest band poorly, and overstates a localised mode's participation ratio.", "columns": ["per cent of the modes", "their mean diffusivity in mm²/s", "per cent of the conductivity at 300 K", "their mean participation ratio at Γ", "per cent of the infrared intensity at Γ, by the Born charges of every cell"], "by_wavenumber_per_cm": {"0 to 50": [1.6, 0.836, 5.4, 0.17, 0.1], "50 to 100": [7.4, 0.461, 13.6, 0.21, 0.7], "100 to 150": [9.1, 0.364, 12.9, 0.25, 1.4], "150 to 200": [8.5, 0.321, 10.4, 0.35, 3.2], "200 to 250": [8.0, 0.285, 8.3, 0.38, 5.4], "250 to 300": [7.5, 0.288, 7.5, 0.38, 10.4], "300 to 350": [7.5, 0.301, 7.5, 0.37, 11.0], "350 to 400": [7.0, 0.306, 6.7, 0.37, 10.8], "400 to 450": [7.0, 0.315, 6.4, 0.37, 12.0], "450 to 500": [6.7, 0.298, 5.4, 0.35, 10.2], "500 to 550": [6.2, 0.281, 4.3, 0.32, 9.6], "550 to 600": [5.4, 0.286, 3.4, 0.29, 7.0], "600 to 650": [4.7, 0.303, 2.9, 0.28, 5.9], "650 to 700": [3.2, 0.316, 1.8, 0.29, 3.3], "700 to 750": [3.2, 0.321, 1.6, 0.27, 2.6], "750 to 800": [2.7, 0.266, 1.0, 0.22, 2.4], "800 to 850": [2.3, 0.18, 0.5, 0.13, 1.5], "850 to 900": [1.1, 0.203, 0.3, 0.08, 1.4], "900 to 950": [0.6, 0.1, 0.1, 0.05, 1.0], "950 to 1000": [0.2, 0.031, 0.0, 0.03, 0.2]}}, "dielectric_response": {"method": "Perturbation theory in r²SCAN+rVV10 by our DFT code, on a shifted 2×2×2 mesh, with the ions' part from the harmonic modes at Γ. One soft mode can dominate that part in a cell, so these are medians over every cell.", "known_error": "These weren't themselves checked against measurements. In 356 oxide cells both constants were a median 2% above those of a method in VASP, whose static constant erred by about 25% against measured oxides. That one was 1.6 to 1.8 times too high for five of nine films with much La or Zr, and only 0.4 to 0.6 of the four highest measured constants, those of Nb₂O₅, SrTa₂O₆, LaLuO₃ and a bismuth borate.", "electronic_dielectric_constant": 4.71, "static_dielectric_constant": 21.1, "mean_born_charges_e": {"Hf": 5.17, "O": -2.52, "Ta": 6.07, "Ti": 4.87}}, "run_times": ["r²SCAN+rVV10 relaxation, perturbation theory with a field and Allen–Feldman sums in our DFT code, 6 runs (97 to 104 atoms): 637 to 1,404 s each on 16 vCPUs (AMD EPYC)."]}